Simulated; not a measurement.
{"step": "HI* → H* + I*", "face": "hexagonal MoSi₂(10-11)", "about": "Part of a network of reactions for the thermal atomic layer deposition of MoSi2 on itself. The slab was cut from the crystal at rev-vdW-DF2's lattice (a = 4.612, c = 6.600 Å), and is 6.8 Å thick, with its lowest 45% of atoms held and Si outermost. In rev-vdW-DF2 it had the lowest surface energy, by only 0.7%, of 24 endings of 6 low-index faces that aren't polar, each in its smallest cell, at chemical potentials midway between those of the film's equilibria with its two neighbouring solids. In rev-vdW-DF2's tests of this slab with Cl, CO and an adatom, a finer k-mesh than the energies' moved an energy of adsorption by up to 0.02 eV (1.5%), a wider cell (where the site was the same) by 0.02 eV (1.3%), and more held layers by 0.03 eV (2.0%), where the percentages are of those energies' mean size. The solid MoSi2 of a cycle's reactions is the usual form, against which this one's static energy is +0.028 eV an atom in rev-vdW-DF2. The film is taken to be this form of the crystal, though it may grow in another, or be amorphous.", "method": "Plane-wave PAW DFT in our DFT code. rev-vdW-DF2 made the structures and vibrations, from starts that learned potentials proposed, and r²SCAN+rVV10, optB88-vdW and RPBE are single points on those structures. optB88-vdW is close kin to rev-vdW-DF2, so their agreement shows little, and RPBE has no dispersion, so it binds large fragments too weakly. A star marks what is adsorbed. Each fragment is alone in its cell on a clean face, where a film that grows is crowded and rough. Energies are electronic, with no zero-point energy unless they say so. The slab is Mo18Si42, with its lowest 27 atoms held, in a cell of 1.07 nm² by 22.5 Å, with a dipole correction. Its k-mesh is 2×2 shifted for structures and 3×3 for energies, which are extrapolated from a Gaussian smearing of 0.2 eV. Each energy had a search for lower electronic states. rev-vdW-DF2's also tested for a magnet, and the other methods have spin only where it found one. Wavenumbers are with the slab held still, so by the reduced mass the stretch of a bond to one of its atoms is too low, by up to about half where that atom is much the lighter. Reactants and products are each at their lowest found, and apart, from runs that aren't among those timed here. Free molecules and solids were relaxed in rev-vdW-DF2 too, in cells and meshes of their own, and each method has one cutoff for them and the slab. Atoms count as bonded within 1.22 times the sum of their covalent radii plus 0.1 Å, and hollows of different stacking aren't told apart.", "search": "The learned potential PET-MAD began 18 scans and 40 guesses with the bonds half made, and refined the lowest, which it also tried at 24 other places. Another learned potential climbed from 32 copies of the lowest tops. DFT tried 3 of the lowest paths, and a lower one may exist. Moves between sites and conformers are taken to be faster than the step. One calculator jumped between all these structures, which is the likely cause of any warning on its trajectory's energy.", "known_errors": ["Against 15 barriers of small molecules on Ru, Rh, Ir and NiAl, derived from measurements (three are those of functionals that match molecular beams, one of them RPBE), the mean absolute error was 0.41 eV (46% of the mean size) in rev-vdW-DF2, 0.50 (55%) in r²SCAN+rVV10, 0.35 (39%) in optB88-vdW and 0.16 (18%) in RPBE. On average rev-vdW-DF2 put the 7 from the gas 0.56 eV (77%) too low, the 5 splittings on the surface 0.29 eV (31%) too low and the 3 recombinations 0.28 eV (22%) too high. In rev-vdW-DF2, 29 differences between them of over 0.2 eV (0.87 on average) were 58% off, and 86% had the right sign. So rev-vdW-DF2 missed our pass mark (0.2 eV and 25%, with differences under 50% off and 85% right in sign). RPBE met it. Trends between faces are barely tested. No measured case had a halogen, a precursor or a large ligand, or was on Mo or a silicide.", "A random 162 steps were searched again on PET-MAD alone, about three times as hard and from another seed. In rev-vdW-DF2 its top was over 0.1 eV lower (about 14% of a typical barrier) in 24, and that much higher in 11. Only 10 of the lower ones were converged saddles that lead to the products, and those were at most 0.5 eV lower.", "As a test of the program alone, VASP made r²SCAN+rVV10 single points on the same structures for 1099 steps of smaller fragments without spin. Its barriers differed from our DFT code's by a mean 0.004 eV (0.6% of their mean size), and by at most 0.03."], "outcome": "The top is a saddle that was converged on DFT's forces, with a negative curvature along its mode. DFT relaxations from its two sides gave the structures before and after it. Those could stop at 0.05 eV/Å, so either may be a shelf and no true minimum.", "top_above_the_reactants_eV": {"rev-vdW-DF2": 0.03, "r²SCAN+rVV10": 0.05, "optB88-vdW": 0.06, "RPBE": 0.13, "range": "0.10 eV, of values near zero (0.03 eV without RPBE)"}, "top_above_the_free_molecule_eV": {"rev-vdW-DF2": -0.28, "r²SCAN+rVV10": -0.26, "optB88-vdW": -0.3, "RPBE": 0.21, "range": "0.51 eV, 194% of their mean size (0.04 eV without RPBE)", "signs": "differ, but only by RPBE's"}, "reaction_energy_eV": {"rev-vdW-DF2": -1.68, "r²SCAN+rVV10": -1.94, "optB88-vdW": -1.66, "RPBE": -1.4, "range": "0.54 eV, 32% of their mean size (0.28 eV without RPBE)", "signs": "agree"}, "rates": {"about": "By transition-state theory, at kT/h over the highest in free energy of the top and the two sides, with no tunnelling, diffusion or count of equivalent paths. Where two fragments meet, a constant is per site, and is to be multiplied by both coverages. The adsorbate's atoms vibrate harmonically on a rigid slab, with imaginary modes and those under 50 cm⁻¹ raised to that, which understates the entropy of what is loosely bound.", "°C": [200, 300, 400], "forward": {"rev-vdW-DF2_zero_point_change_to_the_top_eV": -0.04, "rev-vdW-DF2_prefactor_over_the_top_at_300_°C_per_s": "9.6e+11", "log10_rate_constant_per_s": {"rev-vdW-DF2": [12.1, 12.1, 12.1], "r²SCAN+rVV10": [11.9, 11.9, 11.9], "optB88-vdW": [11.8, 11.8, 11.8], "RPBE": [11.1, 11.2, 11.3], "range": [1.0, 0.9, 0.8], "range_without_RPBE": [0.3, 0.3, 0.3]}}, "backward": {"rev-vdW-DF2_zero_point_change_to_the_top_eV": -0.09, "rev-vdW-DF2_prefactor_over_the_top_at_300_°C_per_s": "9.4e+12", "log10_rate_constant_per_s": {"rev-vdW-DF2": [-4.4, -1.3, 0.9], "r²SCAN+rVV10": [-7.4, -3.8, -1.2], "optB88-vdW": [-4.4, -1.3, 0.9], "RPBE": [-2.3, 0.4, 2.3], "range": [5.1, 4.2, 3.5], "range_without_RPBE": [3.0, 2.5, 2.1]}}, "from_the_gas": {"about": "Of an ideal gas that is trapped at every collision, and then either leaves or takes this step, on 15 sites a nm².", "collisions_per_site_and_s_at_10_Pa": [7100.0, 6500.0, 6000.0], "log10_chance_per_collision": {"rev-vdW-DF2": [-0.1, -0.2, -0.4], "r²SCAN+rVV10": [-0.1, -0.3, -0.5], "optB88-vdW": [-0.1, -0.2, -0.4], "RPBE": [-4.7, -4.3, -3.9], "range": [4.6, 4.1, 3.5], "range_without_RPBE": [0.0, 0.1, 0.1]}}}, "in_rev-vdW-DF2": {"apart": {"HI*": "no bond to the slab", "H*": "H to 1 Mo and 1 Si", "I*": "I to 1 Mo and 1 Si"}, "along_the_path": {"before": {"eV_against_the_top_on_the_structures_mesh": -0.04, "parting_I1–H2_Å": 1.66, "bonded": "no bond to the slab"}, "top": {"eV_against_the_top_on_the_structures_mesh": 0.0, "parting_I1–H2_Å": 1.83, "bonded": "no bond to the slab"}, "after": {"eV_against_the_top_on_the_structures_mesh": -1.1, "parting_I1–H2_Å": 3.9, "bonded": "I to 1 Si; H to 1 Si"}}, "at_the_top": {"bonds_to_the_slab_Å": "none, and the nearest contact is 1.96 Å", "own_bonds_Å": {"I1–H2": 1.83}, "bader_charge_e": -0.15, "bader_charges_e": {"I1": -0.11, "H2": -0.04}, "work_function_eV": {"clean": 5.07, "with_it": 5.12}, "largest_move_of_a_slab_atom_Å": 0.12, "wavenumbers_cm-1": "125i 29 37 401 532 613", "structure_Å": "I1 0.00 0.00 2.34; H2 1.60 0.03 1.45"}}, "notes": ["No barrier was sought between the gas and its adsorbed state."], "notes_on_the_results": {"doubts": ["I* moves an atom of the slab by 0.85 Å, so it doesn't simply lie on the face as that was cut."]}, "run_times": ["a search for a fragment's poses with the learned potential PET-MAD (62 atoms): 82 s on 16 vCPUs (AMD EPYC).", "a search for a step's saddles with the learned potential PET-MAD (62 atoms): 549 s on 16 vCPUs (AMD EPYC).", "rev-vdW-DF2 search for a saddle and its ends in our DFT code, with the learned potential PET-MAD choosing the steps, 2 runs (62 atoms): 158 to 487 s each on 16 vCPUs (Intel Xeon).", "rev-vdW-DF2 relaxation of a slab in our DFT code (60 atoms): 35 s on 16 vCPUs (Intel Xeon).", "rev-vdW-DF2 single point on a slab in our DFT code, with a search for lower electronic states, 3 runs (60 to 62 atoms): 17 to 621 s each on 16 vCPUs (AMD EPYC, Intel Xeon).", "r²SCAN+rVV10 single point on a slab in our DFT code, with a search for lower electronic states, 2 runs (60 to 62 atoms): 61 to 201 s each on 16 vCPUs (AMD EPYC, Intel Xeon).", "optB88-vdW single point on a slab in our DFT code, with a search for lower electronic states, 2 runs (60 to 62 atoms): 21 to 101 s each on 16 vCPUs (AMD EPYC, Intel Xeon).", "RPBE single point on a slab in our DFT code, with a search for lower electronic states, 2 runs (60 to 62 atoms): 34 to 46 s each on 16 vCPUs (Intel Xeon).", "searches for saddles and their ends with a learned potential, and not DFT (62 atoms): 18 s on one shared H100.", "rev-vdW-DF2 force constants of an adsorbate by finite differences in our DFT code (62 atoms): 143 s on 16 vCPUs (Intel Xeon)."]}